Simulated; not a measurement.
{"step": "CHCC(C)CHCHC* → CHCCCHCHC* + C*", "face": "Ir(211)", "about": "Part of a network of reactions for the thermal atomic layer deposition of Ir on itself. The slab was cut from the crystal at rev-vdW-DF2's lattice (a = 3.859 Å), and is 8.5 Å thick, with its lowest 50% of atoms held. It has (111) terraces three atoms wide, between (100) steps. In rev-vdW-DF2's tests of this slab with Cl, CO and an adatom, a finer k-mesh than the energies' moved an energy of adsorption by up to 0.008 eV (0.4%), a wider cell (where the site was the same) by 0.009 eV (0.5%), and more held layers by 0.02 eV (1.2%), where the percentages are of those energies' mean size.", "method": "Plane-wave PAW DFT in our DFT code. rev-vdW-DF2 made the structures and vibrations, from starts that learned potentials proposed, and r²SCAN+rVV10, optB88-vdW and RPBE are single points on those structures. optB88-vdW is close kin to rev-vdW-DF2, so their agreement shows little, and RPBE has no dispersion, so it binds large fragments too weakly. A star marks what is adsorbed. Each fragment is alone in its cell on a clean face, where a film that grows is crowded and rough. Energies are electronic, with no zero-point energy unless they say so. The slab is Ir72, with its lowest 36 atoms held, in a cell of 1.09 nm² by 25 Å, with a dipole correction. Its k-mesh is 2×2 shifted for structures and 3×3 shifted for energies, which are extrapolated from a Gaussian smearing of 0.2 eV. Each energy had a search for lower electronic states. rev-vdW-DF2's also tested for a magnet, and the other methods have spin only where it found one. Wavenumbers are with the slab held still, so by the reduced mass the stretch of a bond to one of its atoms is too low, by up to about half where that atom is much the lighter. Reactants and products are each at their lowest found, and apart, from runs that aren't among those timed here. Atoms count as bonded within 1.22 times the sum of their covalent radii plus 0.1 Å, and hollows of different stacking aren't told apart.", "search": "The learned potential PET-MAD began 18 scans and 40 guesses with the bonds half made, and refined the lowest, which it also tried at 24 other places. Another learned potential climbed from 32 copies of the lowest tops. DFT tried 3 of the lowest paths, and a lower one may exist. Moves between sites and conformers are taken to be faster than the step. One calculator jumped between all these structures, which is the likely cause of any warning on its trajectory's energy.", "known_errors": ["Against 15 barriers of small molecules on Ru, Rh, Ir and NiAl, derived from measurements (three are those of functionals that match molecular beams, one of them RPBE), the mean absolute error was 0.41 eV (46% of the mean size) in rev-vdW-DF2, 0.50 (55%) in r²SCAN+rVV10, 0.35 (39%) in optB88-vdW and 0.16 (18%) in RPBE. On average rev-vdW-DF2 put the 7 from the gas 0.56 eV (77%) too low, the 5 splittings on the surface 0.29 eV (31%) too low and the 3 recombinations 0.28 eV (22%) too high. In rev-vdW-DF2, 29 differences between them of over 0.2 eV (0.87 on average) were 58% off, and 86% had the right sign. So rev-vdW-DF2 missed our pass mark (0.2 eV and 25%, with differences under 50% off and 85% right in sign). RPBE met it. Trends between faces are barely tested. No measured case had a halogen, a precursor or a large ligand, or was on Mo or a silicide.", "A random 162 steps were searched again on PET-MAD alone, about three times as hard and from another seed. In rev-vdW-DF2 its top was over 0.1 eV lower (about 14% of a typical barrier) in 24, and that much higher in 11. Only 10 of the lower ones were converged saddles that lead to the products, and those were at most 0.5 eV lower.", "As a test of the program alone, VASP made r²SCAN+rVV10 single points on the same structures for 1099 steps of smaller fragments without spin. Its barriers differed from our DFT code's by a mean 0.004 eV (0.6% of their mean size), and by at most 0.03."], "outcome": "The top is a saddle that was converged on DFT's forces, with a negative curvature along its mode. DFT relaxations from its two sides gave the structures before and after it. Those could stop at 0.05 eV/Å, so either may be a shelf and no true minimum.", "top_above_the_reactants_eV": {"rev-vdW-DF2": 1.6, "r²SCAN+rVV10": 1.65, "optB88-vdW": 1.77, "RPBE": 1.89, "range": "0.29 eV, 17% of their mean size (0.17 eV without RPBE)"}, "reaction_energy_eV": {"rev-vdW-DF2": -0.19, "r²SCAN+rVV10": -0.42, "optB88-vdW": -0.1, "RPBE": -0.04, "range": "0.38 eV, 203% of their mean size (0.32 eV without RPBE)", "signs": "agree"}, "rates": {"about": "By transition-state theory, at kT/h over the highest in free energy of the top and the two sides, with no tunnelling, diffusion or count of equivalent paths. Where two fragments meet, a constant is per site, and is to be multiplied by both coverages. The adsorbate's atoms vibrate harmonically on a rigid slab, with imaginary modes and those under 50 cm⁻¹ raised to that, which understates the entropy of what is loosely bound.", "°C": [200, 300, 400], "forward": {"rev-vdW-DF2_zero_point_change_to_the_top_eV": -0.09, "rev-vdW-DF2_prefactor_over_the_top_at_300_°C_per_s": "6.7e+12", "log10_rate_constant_per_s": {"rev-vdW-DF2": [-3.3, -0.4, 1.6], "r²SCAN+rVV10": [-3.8, -0.9, 1.2], "optB88-vdW": [-5.2, -2.0, 0.3], "RPBE": [-6.5, -3.0, -0.6], "range": [3.2, 2.6, 2.2], "range_without_RPBE": [1.9, 1.6, 1.3]}}, "backward": {"rev-vdW-DF2_zero_point_change_to_the_top_eV": -0.07, "rev-vdW-DF2_prefactor_over_the_top_at_300_°C_per_s": "7.3e+12", "log10_rate_constant_per_s": {"rev-vdW-DF2": [-5.4, -2.2, 0.1], "r²SCAN+rVV10": [-8.5, -4.7, -2.1], "optB88-vdW": [-6.4, -3.0, -0.6], "RPBE": [-7.0, -3.5, -1.0], "range": [3.1, 2.5, 2.2], "range_without_RPBE": [3.1, 2.5, 2.2]}}}, "in_rev-vdW-DF2": {"apart": {"CHCC(C)CHCHC*": "C to 3 Ir (×2); C to 1 Ir; C to 2 Ir", "C*": "C to 3 Ir", "CHCCCHCHC*": "C to 3 Ir; C to 1 Ir; C to 2 Ir (×2)"}, "along_the_path": {"before": {"eV_against_the_top_on_the_structures_mesh": -0.46, "parting_C6–C7_Å": 1.54, "bonded": "C to 3 Ir; C to 1 Ir; C to 4 Ir; C to 2 Ir (×2)"}, "top": {"eV_against_the_top_on_the_structures_mesh": 0.0, "parting_C6–C7_Å": 2.07, "bonded": "C to 3 Ir; C to 1 Ir; C to 4 Ir; C to 2 Ir (×2)"}, "after": {"eV_against_the_top_on_the_structures_mesh": -0.42, "parting_C6–C7_Å": 3.02, "bonded": "C to 3 Ir; C to 1 Ir; C to 5 Ir; C to 2 Ir (×2)"}}, "at_the_top": {"bonds_to_the_slab_Å": {"C1–Ir(s)": [2.05, 2.06, 2.06], "C6–Ir(s)": [2.06], "C7–Ir(s)": [1.98, 2.05, 2.09, 2.48], "C8–Ir(s)": [2.13, 2.13], "C9–Ir(s)": [2.1, 2.13]}, "own_bonds_Å": {"C1–C2": 1.43, "C2–C4": 1.38, "C4–C6": 1.44, "C6–C8": 1.48, "C8–C9": 1.5}, "bader_charge_e": -1.15, "bader_charges_e": {"C1": -0.38, "C2": 0.02, "C4": 0.02, "C6": -0.12, "C7": -0.44, "C8": -0.18, "C9": -0.24}, "work_function_eV": {"clean": 5.53, "with_it": 4.92}, "d_band_centre_of_the_bonded_atoms_when_clean_eV": -2.1, "largest_move_of_a_slab_atom_Å": 0.27, "wavenumbers_cm-1": "401i 149 239 303 323 353 406 408 434 456 468 488 531 569 670 706 737 739 882 887 1014 1087 1096 1140 1208 1363 1410 2911 3058 3082", "structure_Å": "C1 0.00 0.00 0.90; C2 -0.20 -0.66 2.15; H3 -0.66 -0.14 3.00; C4 0.17 -1.99 2.20; H5 0.05 -2.61 3.09; C6 0.61 -2.55 0.95; C7 -1.18 -3.32 0.24; C8 1.35 -3.76 0.52; C9 1.00 -5.12 1.03; H10 1.00 -5.22 2.13; Ir(s) 0.89 -1.15 -0.54; Ir(s) -1.28 0.64 -0.58; Ir(s) 1.19 1.43 0.03; Ir(s) -1.57 -2.02 -1.30; Ir(s) 0.57 -3.73 -1.47; Ir(s) -3.10 -3.77 0.05; Ir(s) -0.89 -5.38 0.08; Ir(s) 2.98 -2.94 -0.59; Ir(s) 1.21 -6.99 0.08"}}, "run_times": ["a search for a fragment's poses with the learned potential PET-MAD (82 atoms): 742 s on 16 vCPUs (AMD EPYC).", "a search for a step's saddles with the learned potential PET-MAD (82 atoms): 988 s on 16 vCPUs (AMD EPYC).", "rev-vdW-DF2 search for a saddle and its ends in our DFT code, with the learned potential PET-MAD choosing the steps, 2 runs (82 atoms): 429 to 833 s each on 16 vCPUs (AMD EPYC, Intel Xeon).", "rev-vdW-DF2 relaxation of a slab in our DFT code (72 atoms): 37 s on 16 vCPUs (AMD EPYC).", "rev-vdW-DF2 single point on a slab in our DFT code, with a search for lower electronic states, 3 runs (72 to 82 atoms): 23 to 377 s each on 16 vCPUs (AMD EPYC).", "r²SCAN+rVV10 single point on a slab in our DFT code, with a search for lower electronic states, 2 runs (72 to 82 atoms): 120 to 278 s each on 16 vCPUs (AMD EPYC, Intel Xeon).", "optB88-vdW single point on a slab in our DFT code, with a search for lower electronic states, 2 runs (72 to 82 atoms): 48 to 65 s each on 16 vCPUs (AMD EPYC).", "RPBE single point on a slab in our DFT code, with a search for lower electronic states, 2 runs (72 to 82 atoms): 37 to 62 s each on 16 vCPUs (AMD EPYC, Intel Xeon).", "searches for saddles and their ends with a learned potential, and not DFT (82 atoms): 25 s on one shared H100.", "rev-vdW-DF2 force constants of an adsorbate by finite differences in our DFT code, 2 runs (82 atoms): 455 to 1,123 s each on 16 vCPUs (AMD EPYC, Intel Xeon)."]}